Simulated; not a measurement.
{"formula": "Sc3Pd2Zn4", "space_group": "C2/m", "property": "electric field gradients and quadrupole couplings", "method": {"name": "r²SCAN", "program": "our DFT code", "known_error": "In our tests on 74 crystals, 83 quadrupole couplings of various elements lay typically 10% from the measured ones, and within 25% four times in five, though small ones can be far off."}, "notes": ["The gradients are for atoms at rest. Vzz is the tensor's principal value of largest size. A coupling is the size of eQVzz/h, for the isotope's tabulated quadrupole moment Q (Stone, IAEA, INDC(NDS)-0833, 2021). A site's number counts its element's sites in the structure's order.", "The gradient at Pd is what is left of large parts that cancel. In our repeats of gradients over 0.3 × 10²¹ V/m² that passed our other checks, our DFT code's and VASP's sizes differed by over a quarter at 3 of 36 sites of Pd and 12 of 55 of Pt."], "caution": "Some of these results are doubtful; see the notes after them.", "structure": {"cell": {"a": 8.227, "b": 4.634, "c": 8.124, "beta": 97.99}, "sites": [["Sc", "2a", 0, 0, 0], ["Sc", "4i", 0.3736, 0, 0.2809], ["Pd", "4i", 0.282, 0, 0.6129], ["Zn", "4i", 0.0557, 0, 0.3623], ["Zn", "4i", 0.3193, 0, 0.9279]], "relaxed_in": "r²SCAN", "starting_structure": "a calculated one from the Alexandria database"}, "values": {"sites": {"Sc1": {"Vzz_1e21_V_per_m2": 2.02, "asymmetry": 0.18, "Vzz_axis": "towards a neighbouring Zn", "isotope": "45Sc", "quadrupole_coupling_size_MHz": 10.7, "highest_NQR_line_MHz": 2.3}, "Sc2": {"Vzz_1e21_V_per_m2": 1.33, "asymmetry": 0.03, "Vzz_axis": "at 62° to its shortest bond (to Zn)", "isotope": "45Sc", "quadrupole_coupling_size_MHz": 7.06, "highest_NQR_line_MHz": 1.51}, "Pd": {"Vzz_1e21_V_per_m2": 4.84, "asymmetry": 0.3, "isotope": "105Pd", "quadrupole_coupling_size_MHz": 77.3, "highest_NQR_line_MHz": 22.8}, "Zn1": {"Vzz_1e21_V_per_m2": 3.72, "asymmetry": 0.69, "isotope": "67Zn", "quadrupole_coupling_size_MHz": 11.0, "highest_NQR_line_MHz": 3.06}, "Zn2": {"Vzz_1e21_V_per_m2": -2.97, "asymmetry": 0.25, "isotope": "67Zn", "quadrupole_coupling_size_MHz": 8.77, "highest_NQR_line_MHz": 2.6}}}, "ground_state": {"method": "r²SCAN", "program": "our DFT code", "energy_above_hull_meV_per_atom": 85, "magnetic_order": "none"}, "notes_on_the_results": {"notes": ["At Pd, Zn1 and Zn2, a coarser mesh of k-points may change the gradient by up to a quarter, or by 0.04 × 10²¹ V/m² where it is small."]}, "run_times": {"this_property": ["Our DFT code, r²SCAN single point with electric field gradients, 2 runs (9 atoms): 23 s (1,296 k-points) and 47 s (2,916 k-points) on 16 vCPUs (AMD EPYC)."]}}